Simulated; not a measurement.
{"formula": "La3ScIn2", "space_group": "Cmmm", "property": "electric field gradients and quadrupole couplings", "method": {"name": "r²SCAN", "program": "dft", "known_error": "In our tests on 74 crystals, none a known magnet or with a U, 83 quadrupole couplings lay typically 10% from the measured ones, but small ones can be far off, and in four salts with nearly degenerate d orbitals Fe's Mössbauer splittings were mostly 1.6 to 3 times too large."}, "notes": ["The gradients are for atoms at rest. Vzz is the tensor's principal value of largest size. A coupling is the size of eQVzz/h, for the isotope's tabulated quadrupole moment Q (Stone, IAEA, INDC(NDS)-0833, 2021). A site's number counts its element's sites in the structure's order.", "Spin–orbit coupling is left out, which can move the gradients at and beside In. In our tests it moved some heavy elements' by next to nothing, and Bi's in Bi₂Se₃ by over half.", "The gradients are those of the magnetic state, whose order, uneven filling of the orbitals or slight distortion can give a site a gradient or an asymmetry that the structure's symmetry forbids. Where it makes a site's atoms differ, the largest is given. An NQR line leaves out the hyperfine field of that order, which would split it."], "caution": "Some of these results are doubtful; see the notes after them.", "structure": {"cell": {"a": 5.04, "b": 15.984, "c": 4.58}, "sites": [["La", "2a", 0, 0, 0], ["La", "4i", 0, 0.3199, 0], ["Sc", "2c", 0.5, 0, 0.5], ["In", "4j", 0, 0.1462, 0.5]], "relaxed_in": "r²SCAN", "starting_structure": "a calculated one from the Alexandria database"}, "values": {"sites": {"La1": {"Vzz_1e21_V_per_m2": 16.1, "asymmetry": 0.16, "isotope": "139La", "quadrupole_coupling_size_MHz": 80.0, "highest_NQR_line_MHz": 17.1}, "La2": {"Vzz_1e21_V_per_m2": -12.0, "asymmetry": 0.26, "isotope": "139La", "quadrupole_coupling_size_MHz": 59.7, "highest_NQR_line_MHz": 12.7}, "Sc": {"Vzz_1e21_V_per_m2": 1.67, "asymmetry": 0.98, "isotope": "45Sc", "quadrupole_coupling_size_MHz": 8.87, "highest_NQR_line_MHz": 1.7}, "In": {"Vzz_1e21_V_per_m2": -3.73, "asymmetry": 0.51, "Vzz_axis": "along c", "isotope": "115In", "quadrupole_coupling_size_MHz": 69.7, "highest_NQR_line_MHz": 11.4}}}, "ground_state": {"method": "r²SCAN", "program": "dft", "energy_above_hull_meV_per_atom": 71, "magnetic_order": "antiferromagnetic"}, "notes_on_the_results": {"notes": ["By Löwdin's projections, In's p orbital along the axis of Vzz holds 0.79 electrons, and the two across it 0.81 each on average. These counts move charge from anions to cations, so they compare only between sites with like neighbours, and to about 0.03 electron. In our tests an imbalance of under 0.2 electron followed the gradient poorly.", "At La1, La2 and Sc, a coarser mesh of k-points may change the gradient by up to a quarter, or by 0.04 × 10²¹ V/m² where it is small.", "Where the asymmetry is near 1, Vzz's sign and axis say little.", "The remaining notes are on the crystal's structure and ground state.", "DFT often gives a metal weak moments that the real one lacks, so this one's may not be real."]}, "run_times": {"this_property": ["r²SCAN single point with electric field gradients, 2 runs (12 atoms, spin-polarised): 39 s (240 k-points) and 59 s (540 k-points) on 16 vCPUs (AMD EPYC).", "r²SCAN single point (12 atoms, 240 k-points, spin-polarised): 60 s on 16 vCPUs (AMD EPYC).", "Together these used 42 vCPU-minutes."]}}